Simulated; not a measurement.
{"formula": "Ba3TiS5", "space_group": "I4/mcm", "property": "point defect", "of": {"defect": "P on S's site", "site": ["S", "16l", 0.1492, 0.6492, 0.3478]}, "method": {"name": "r²SCAN+rVV10 supercell at one k-point, searched from several starting structures in PBEsol, corrected for its size, and set against HSE06's band edges", "program": "VASP 6.6.1, with our DFT code for the band edges and the permittivity, and pydefect 0.10.1 for the correction", "known_error": "Twenty-four acceptors' levels were 0.26 eV from measured ones on average, and mostly too deep; formation energies were 0.5 eV off for Schottky and Frenkel pairs, nearly all in halides, and a like calculation of neutral oxygen vacancies was 0.8 eV off."}, "notes": ["Charges from +3 to −1 were calculated, in a supercell of 72 atoms whose images lie 11.9 Å apart. There, at one mean-value k-point, away from Γ, VASP relaxed 18 defect structures with PBEsol, and then, with r²SCAN+rVV10, the best at each charge that the defect held. A relaxation stops, often at its first step in the second functional, once it is predicted to gain under 4 meV more in the first or 8 meV in the second, and that gain is counted. One that runs out of steps may have up to 50 meV left. The size correction (after Kumagai and Oba) uses a static permittivity of 14 to 24 by axis. Of two sites it is on the one that is lowest at a charge of −1, by 0.86 eV in PBEsol. Its other charges were started only there, and on another site its levels may differ.", "The remaining notes are on the crystal's structure and ground state.", "The gap in r²SCAN+rVV10 is typically 20 to 30% too narrow, by our tests."], "caution": "Some of these results are doubtful; see the notes after them.", "values": {"host_band_gap_eV": 2.21, "stable_charges": [2, 1, -1], "transition_levels": [{"charges": "+2/+1", "above_valence_band_eV": 0.2, "below_conduction_band_eV": 2.0}, {"charges": "+1/-1", "above_valence_band_eV": 0.94, "below_conduction_band_eV": 1.27}], "formation_energy_with_fermi_level_at_valence_band_top_eV": {"+3": 1.2, "+2": 0.38, "+1": 0.58, "-1": 2.46}, "formation_energy_with_fermi_level_in_mid_gap_eV": 1.36, "growth_for_these_energies": {"favours_the_defect": "most", "chemical_potentials_from_elements_at_0_K_eV": {"P": -0.01, "S": -1.29}, "in_equilibrium_with": ["solid BaS from the Materials Project", "solid TiP₂ from the Materials Project"]}, "unpaired_electrons": {"+2": 1, "+1": 0, "-1": 0}}, "structure": {"cell": {"a": 8.421, "c": 13.869}, "sites": [["Ba", "4a", 0, 0, 0.25], ["Ba", "8h", 0.1612, 0.6612, 0], ["Ti", "4b", 0, 0.5, 0.25], ["S", "4c", 0, 0, 0], ["S", "16l", 0.1492, 0.6492, 0.3478]], "relaxed_in": "r²SCAN+rVV10", "starting_structure": "a measured one from the Crystallography Open Database"}, "ground_state": {"method": "r²SCAN+rVV10", "program": "our DFT code", "energy_above_hull_meV_per_atom": 0, "magnetic_order": "none"}, "notes_on_the_results": {"notes": ["Aligned by the mean electrostatic potential, HSE06's valence-band top lies 0.33 eV below r²SCAN+rVV10's, and its conduction-band bottom 0.26 eV above r²SCAN+rVV10's, whose gap is 1.61 eV with the supercell's settings. Unless it is said below, a deep level stays put while those edges move, so its depth changes by that edge's shift.", "The level (+1/−1) takes more than one electron at once (negative U), and there the charge 0 lies 0.27 eV higher with its hole self-trapped (and its self-interaction taken out).", "At a charge of −1, it has 1 Ti at 2.24 Å and 1 Ba at 3.10 Å, where S had 1 Ti at 2.24 Å and 1 Ba at 3.09 Å. At a charge of +1, it has 1 S at 2.14 Å, 1 Ti at 2.36 Å and 1 Ba at 3.08 Å, where S had 1 Ti at 2.24 Å and 1 Ba at 3.09 Å, and lies 0.6 Å off the site, and one S atom has moved 1.1 Å towards the defect's site. At a charge of +2, with one unpaired electron and 63% of the atoms' spin on one P and one S, it has 1 S at 2.07 Å, 1 Ti at 2.42 Å and 1 Ba at 3.18 Å, where S had 1 Ti at 2.24 Å and 1 Ba at 3.09 Å, and lies 0.3 Å off the site, and one S atom has moved 1.8 Å towards the defect's site.", "The following capture's numbers are only for information, and aren't settled, since one of its two states is never stable. At a charge of 0 the defect can capture an electron from the conduction-band bottom, which frees 1.54 eV. The atoms then move, by 3.7 amu^½ Å in mass-weighted distance, and give 0.54 eV to phonons, so the emission peaks at 1.00 eV. Of that relaxation, 0.18 eV is the correction for the cell's size, mostly for the ions' polarisation beyond it. The motion and its forces are only those within the cell. By the forces that set off that motion, the phonons' mean energy is 31 meV, and so the Huang–Rhys factor is 18. That makes the band 0.30 eV wide at half its height in the cold, and 0.41 eV at 300 K. The two states' parabolas cross 0.47 eV up, which is the classical barrier to capture without light. Any error in HSE06's gap passes into these energies. This capture is at the level (0/−1), 0.67 eV above the valence-band top and 1.54 eV below the conduction-band bottom. That isn't among the levels above, since the state at a charge of 0 misses being stable by 0.27 eV where it comes nearest. In that state the hole traps itself. 41% of its orbital is on one P, with 16% on one Ti and 18% in all on two S nearby. The P's bond to Ti, of 2.24 Å, lengthens by 0.05 Å, and its 5 bonds to Ba, of 3.10 to 3.36 Å, lengthen by between 0.05 and 0.20 Å.", "That near the valence-band top, and at so high a charge, (+2/+1) may not lie in the gap at all, given the error of the correction for the cell's size.", "With the Fermi level at the valence-band top, the formation energy is 1.80 eV at a charge of 0. By these runs that charge is never stable.", "At a charge of +3, where it isn't stable, the last carriers may be the band's own, which only so small a cell holds near the defect. The level (+2/+1) lies inside r²SCAN's own valence band, and would leave the gap if it moved with that edge to HSE06's. Only the nearest neighbours are listed, so longer bonds may be left out."]}, "run_times": {"this_property": ["Our DFT code, r²SCAN single point, 2 runs (18 atoms): 11 s (3×3×3 k-mesh) and 15 s (75 k-points) on 4 vCPUs (AMD EPYC).", "Our DFT code, r²SCAN single point with band energies (18 atoms, 3×3×3 k-mesh, bands at 38 k-points): 11 s on 16 vCPUs (AMD EPYC).", "Our DFT code, r²SCAN single point with band energies, 2 runs (18 atoms): 17 s (75 k-points, bands at 4 k-points) and 19 s (3×3×3 k-mesh, bands at 17 k-points) on 4 vCPUs (AMD EPYC).", "Our DFT code, HSE06 single point with band energies (18 atoms, 3×3×3 k-mesh, bands at 3 k-points): 1.9 min on 16 vCPUs (AMD EPYC).", "Our DFT code, r²SCAN DFPT Γ-point phonons, permittivity and Born charges with their ground state (18 atoms, 32 k-points, further k-points of its own for the field's response): 56 s on 16 vCPUs (AMD EPYC).", "pydefect, finite-size charge corrections, 28 runs: 2 to 7 s each on 4 vCPUs (AMD EPYC), summing to 92 s.", "Its runs, timed or not, include those on the perfect crystal, and any on an element, but not those behind its hull of competing phases."]}}